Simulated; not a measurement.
{"formula": "MoMnFe", "space_group": "R-3m", "property": "relaxed structure and formation energy", "method": {"name": "r²SCAN", "program": "dft", "known_error": "On magnetic metals in our tests, it missed measured formation enthalpies by 0.08 eV per atom and volumes by 2% on average. Its competing phases and elements may have used any of our builds. Put on one zero, their energies agreed within 0.13 meV per atom in nine of ten, but about one magnetic run in fifty ended in another state."}, "notes": ["A learned potential took the relaxation's first steps, and DFT finished it. No distortion of lower symmetry was looked for, except any that an order of spins or orbitals brings, so the crystal may be unstable against one.", "The hull is built from a list of measured and predicted phases of these elements, in the same method. Most of those were relaxed by a learned potential and then loosely by DFT, which in a few left the potential's cell as it was.", "In our tests the cohesive energies of 22 transition metals missed by 0.4 eV per atom on average, and a compound carries its elements' errors in proportion.", "The states at the Fermi level are averaged over about 0.1 eV.", "A label such as Mo1 counts that element's sites, in the structure's order.", "The formation energy is relative to bcc Mo, antiferromagnetic δ-Mn (lower in r²SCAN than its usual form) and ferromagnetic bcc Fe.", "Our list of phases has no other structure of this formula, so none was compared.", "r²SCAN puts the magnetic metals Cr, Fe and Co too low in energy beside many of their compounds, so one that has been made can seem unstable, most of all where that element is among its competing phases. In our tests, the formation energies of CoSb, Co₂P, Zr₂Co, HfCo₂, FeGe, FeSi and Cr₃Si lay about 0.1 to 0.2 eV per atom above measured ones, but those of Pt's alloys with Cr or Fe (CrPt₃, FePt, FePt₃ and Fe₃Pt) lay about as far below.", "r²SCAN can give a metal moments that are too large, or that the real one lacks, and can choose the wrong order.", "r²SCAN's large moments on Mn made several metals' volumes over 5% too large in our tests."], "caution": "Some of these results are doubtful; see the notes after them.", "values": {"formation_energy_eV_per_atom": 0.149, "energy_above_hull_meV_per_atom": 149, "cohesive_energy_eV_per_atom": 4.36, "band_gap_eV": 0.0, "states_at_fermi_level_per_eV_per_atom": 0.84, "unenhanced_sommerfeld_coefficient_mJ_per_K2_per_mol_of_atoms": 1.99, "density_g_per_cm3": 8.89, "volume_Å3_per_atom": 12.87, "magnetic_order": "ferrimagnetic", "kind_of_order_is_decided_in_this_method": true, "net_moment_μB_per_formula_unit": 0.69, "dimensions_of_bonding": 3, "is_polar": false, "nearest_neighbours_Å": {"Fe–Fe": 2.28, "Mn–Mn": 2.37, "Mn–Fe": 2.41, "Mo–Fe": 2.78, "Mo–Mn": 2.78}, "neighbours": {"Mo1": "6 Mn (3 at 2.78 and 3 at 2.84 Å), 6 Fe at 2.80 Å and 4 Mo (3 at 2.92 and 1 at 2.94 Å)", "Mo2": "9 Fe (6 at 2.78 and 3 at 2.83 Å), 3 Mn at 2.79 Å and 4 Mo (3 at 2.93 and 1 at 2.94 Å)", "Mo3": "9 Mn at 2.79 Å, 3 Fe at 2.83 Å and 4 Mo (3 at 2.92 and 1 at 2.94 Å)", "Mn1": "6 Fe at 2.44 Å and 6 Mo at 2.79 Å [icosahedron]", "Mn2": "3 Fe at 2.41 Å, 3 Mn at 2.44 Å and 6 Mo (3 at 2.78 and 3 at 2.79 Å) [icosahedron]", "Mn3": "6 Mn (4 at 2.37 and 2 at 2.44 Å) and 6 Mo (4 at 2.79 and 2 at 2.84 Å) [icosahedron]", "Fe": "4 Fe (2 at 2.28 and 2 at 2.46 Å), 2 Mn at 2.41 and 2.44 Å and 6 Mo (2 at 2.78, 2 at 2.80 and 2 at 2.83 Å) [icosahedron]"}, "lowest_mixture_of_other_formulas": [{"formula": "Fe", "share_of_atoms": 0.333}, {"formula": "Mn", "share_of_atoms": 0.333}, {"formula": "Mo", "share_of_atoms": 0.333}], "energy_above_that_mixture_meV_per_atom": 149}, "structure": {"cell": {"a": 4.743, "c": 35.681}, "sites": [["Mo", "6c", 0, 0, 0.2362], ["Mo", "6c", 0, 0, 0.3185], ["Mo", "6c", 0, 0, 0.4588], ["Mn", "3a", 0, 0, 0], ["Mn", "6c", 0, 0, 0.1101], ["Mn", "9d", 0.5, 0, 0.5], ["Fe", "18h", 0.1604, 0.8396, 0.6112]], "relaxed_in": "r²SCAN", "before_relaxation": {"source": "a calculated one from the Open Quantum Materials Database", "space_group": "R-3m", "cell": {"a": 4.692, "c": 34.564}, "sites": [["Mo", "6c", 0, 0, 0.2367], ["Mo", "6c", 0, 0, 0.318], ["Mo", "6c", 0, 0, 0.4592], ["Mn", "3a", 0, 0, 0], ["Mn", "6c", 0, 0, 0.1098], ["Mn", "9d", 0.5, 0, 0.5], ["Fe", "18h", 0.1609, 0.8391, 0.6113]]}}, "notes_on_the_results": {"notes": ["In its magnetic order, a distortion strains the crystal by up to 1.0% and shifts atoms by up to 0.08 Å, which is averaged out in the structure that is given."]}, "run_times": {"relaxation_and_ground_state": ["The learned potential PET-OMat, first guess at the structure, which DFT may not use (18 atoms): 7 s on 4 vCPUs (Intel Xeon).", "r²SCAN single point (18 atoms, 49 k-points, spin-polarised): 6.3 min on 4 vCPUs (Intel Xeon).", "r²SCAN single point (18 atoms, 242 k-points, spin-polarised, light settings): 12 min on 32 vCPUs (AMD EPYC).", "r²SCAN single point, 2 runs (18 atoms, 242 k-points, spin-polarised, light settings): 3.5 to 4.5 min each on 16 vCPUs (AMD EPYC).", "r²SCAN relaxation, 11 runs (spin-polarised): from 14 s (18 atoms, 200 k-points, 5 steps) to 3.7 min (36 atoms, 96 k-points, 9 steps) on 16 vCPUs, summing to 12 min.", "r²SCAN single point, 59 runs (spin-polarised): from 7 s (18 atoms, 242 k-points, light settings) to 3.8 min (36 atoms, 196 k-points, light settings) on 16 vCPUs, summing to 44 min.", "r²SCAN single point, with its SCF unconverged (18 atoms, 242 k-points, spin-polarised, light settings): 11 min on 16 vCPUs (AMD EPYC).", "r²SCAN single point with band energies (18 atoms, 384 k-points, bands at 278 k-points, spin-polarised): 60 s on 16 vCPUs (AMD EPYC).", "Together these used 27 vCPU-hours."]}}